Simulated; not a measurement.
{"formula": "Y4PtTeSe2", "space_group": "P2/m", "property": "relaxed structure and formation energy", "method": {"name": "r²SCAN+rVV10", "program": "dft"}, "notes": ["A learned potential took the relaxation's first steps, and DFT finished it. No distortion of lower symmetry was looked for, except any that an order of spins or orbitals brings, so the crystal may be unstable against one.", "The values with spin–orbit coupling rest on a further run, with no atom moved. All the others leave it out.", "The hull is built from a list of measured and predicted phases of these elements, in the same method. Most of those were relaxed by a learned potential and then loosely by DFT, which in a few left the potential's cell as it was.", "In our tests the cohesive energies of 22 transition metals missed by 0.4 eV per atom on average, and a compound carries its elements' errors in proportion.", "The states at the Fermi level are averaged over about 0.1 eV.", "A label such as Y1 counts that element's sites, in the structure's order.", "The formation energy is relative to hcp Y (ferromagnetic in r²SCAN+rVV10, unlike the real metal; the moments lower that metal by about 40 meV per Y atom), fcc Pt, trigonal Te and trigonal Se.", "Our list of phases has no other structure of this formula, so none was compared."], "structure": {"cell": {"a": 7.259, "b": 4.069, "c": 7.291, "beta": 108.88}, "sites": [["Y", "2m", 0.2571, 0, 0.7707], ["Y", "2n", 0.2348, 0.5, 0.2233], ["Pt", "1a", 0, 0, 0], ["Te", "1f", 0, 0.5, 0.5], ["Se", "1e", 0.5, 0.5, 0], ["Se", "1g", 0.5, 0, 0.5]], "relaxed_in": "r²SCAN+rVV10", "before_relaxation": {"source": "a calculated one from the Alexandria database", "space_group": "P2/m", "cell": {"a": 7.311, "b": 4.094, "c": 7.323, "beta": 108.69}, "sites": [["Y", "2m", 0.2592, 0, 0.7706], ["Y", "2n", 0.2373, 0.5, 0.2249], ["Pt", "1a", 0, 0, 0], ["Te", "1f", 0, 0.5, 0.5], ["Se", "1e", 0.5, 0.5, 0], ["Se", "1g", 0.5, 0, 0.5]]}}, "values": {"formation_energy_eV_per_atom": -1.72, "energy_above_hull_meV_per_atom": 68, "cohesive_energy_eV_per_atom": 5.65, "band_gap_eV": 0.0, "states_at_fermi_level_per_eV_per_atom": 0.55, "unenhanced_sommerfeld_coefficient_mJ_per_K2_per_mol_of_atoms": 1.31, "density_g_per_cm3": 6.82, "volume_Å3_per_atom": 25.47, "magnetic_order": "none", "formation_energy_with_spin_orbit_eV_per_atom": -1.716, "band_gap_with_spin_orbit_eV": 0.0, "states_at_fermi_level_with_spin_orbit_per_eV_per_atom": 0.59, "dimensions_of_bonding": 3, "is_polar": false, "nearest_neighbours_Å": {"Y–Pt": 2.81, "Y–Se": 2.85, "Y–Te": 3.02}, "neighbours": {"Y1": "3 Se (2 at 2.85 and 1 at 3.04 Å), 1 Pt at 2.88 Å and 2 Te at 3.02 Å", "Y2": "2 Pt at 2.81 Å, 3 Se (1 at 2.90 and 2 at 3.07 Å) and 1 Te at 3.03 Å", "Pt": "6 Y (4 at 2.81 and 2 at 2.88 Å) [octahedron]", "Te": "6 Y (4 at 3.02 and 2 at 3.03 Å)", "Se1": "6 Y (4 at 2.85 and 2 at 2.90 Å)", "Se2": "6 Y (2 at 3.04 and 4 at 3.07 Å)"}, "shortest_distances_of_other_pairs_Å": {"Y–Y": 3.88}, "lowest_mixture_of_other_formulas": [{"formula": "Y6PtSe5", "space_group": "C2/m", "share_of_atoms": 0.6, "formation_energy_eV_per_atom": -1.968, "structure_is_from": "Alexandria"}, {"formula": "Y6PtTe5", "space_group": "C2/m", "share_of_atoms": 0.3, "formation_energy_eV_per_atom": -1.583, "structure_is_from": "Alexandria"}, {"formula": "YPt", "space_group": "Pnma", "share_of_atoms": 0.1, "formation_energy_eV_per_atom": -1.322, "structure_is_from": "the Materials Project"}], "energy_above_that_mixture_meV_per_atom": 68}, "notes_on_the_results": {"notes": ["Through its 2 Te and 3 Se, Y1 shares edges with 8 Y, and corners with 9 Y (Y–Se/Te–Y 86 to 180°). Through its 1 Te and 3 Se, Y2 shares edges with 5 Y, and corners with 10 Y (Y–Se/Te–Y 83 to 180°). That count leaves out Pt.", "No lower state came from starting with parallel or opposed spins."], "on_the_method": {"known_error": "On compounds with a large volume per atom in our tests, it missed measured formation enthalpies by 0.06 eV per atom and volumes by 1.7% on average. Its competing phases and elements may have used any of our builds. Put on one zero, their energies agreed within 0.13 meV per atom in nine of ten, but about one magnetic run in fifty ended in another state."}}, "run_times": {"relaxation_and_ground_state": ["The learned potential PET-MAD, first guess at the structure, which DFT may not use (8 atoms): 14 s on 4 vCPUs (Intel Xeon).", "r²SCAN+rVV10 single point, 3 runs (8 atoms): from 12 s (144 k-points, light settings) to 17 s (200 k-points, light settings) on 4 vCPUs (AMD EPYC), summing to 46 s.", "r²SCAN+rVV10 single point, 9 runs: from 7 s (8 atoms, 144 k-points, spin-polarised, light settings) to 25 s (16 atoms, 72 k-points, spin-polarised, light settings) on 16 vCPUs (AMD EPYC), summing to 1.9 min.", "r²SCAN+rVV10 relaxation (8 atoms, 200 k-points, 6 steps): 12 s on 16 vCPUs (AMD EPYC).", "r²SCAN+rVV10 single point with band energies (8 atoms, 240 k-points, bands at 280 k-points): 14 s on 16 vCPUs (AMD EPYC).", "r²SCAN+rVV10 single point with density of states (8 atoms, 96 k-points, 768-point k-mesh for the density of states): 13 s on 16 vCPUs (AMD EPYC).", "r²SCAN+rVV10+SOC single point with density of states (8 atoms, 96 k-points, 768-point k-mesh for the density of states): 47 s on 16 vCPUs (AMD EPYC).", "Together these used 57 vCPU-minutes."]}}